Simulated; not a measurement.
{"formula": "Sr4SnSbO", "space_group": "Cmcm", "property": "electric field gradients and quadrupole couplings", "method": {"name": "r²SCAN+rVV10", "program": "dft", "known_error": "In our tests on 74 crystals, none a known magnet or with a U, 83 quadrupole couplings lay typically 10% from the measured ones, but small ones can be far off, and in four salts with nearly degenerate d orbitals Fe's Mössbauer splittings were mostly 1.6 to 3 times too large."}, "notes": ["The gradients are for atoms at rest. Vzz is the tensor's principal value of largest size. A coupling is the size of eQVzz/h, for the isotope's tabulated quadrupole moment Q (Stone, IAEA, INDC(NDS)-0833, 2021). A site's number counts its element's sites in the structure's order.", "Spin–orbit coupling is left out, which can move the gradients at and beside Sn and Sb. In our tests it moved some heavy elements' by next to nothing, and Bi's in Bi₂Se₃ by over half.", "The gradients are those of the magnetic state, whose order, uneven filling of the orbitals or slight distortion can give a site a gradient or an asymmetry that the structure's symmetry forbids. Where it makes a site's atoms differ, the largest is given. An NQR line leaves out the hyperfine field of that order, which would split it."], "caution": "Some of these results are doubtful; see the notes after them.", "values": {"sites": {"Sr1": {"Vzz_1e21_V_per_m2": 0.94, "asymmetry": 0.43, "isotope": "87Sr", "quadrupole_coupling_size_MHz": 6.93, "highest_NQR_line_MHz": 1.14}, "Sr2": {"Vzz_1e21_V_per_m2": -1.82, "asymmetry": 0.83, "isotope": "87Sr", "quadrupole_coupling_size_MHz": 13.4, "highest_NQR_line_MHz": 2.11}, "Sr3": {"Vzz_1e21_V_per_m2": -10.5, "asymmetry": 0.28, "isotope": "87Sr", "quadrupole_coupling_size_MHz": 77.6, "highest_NQR_line_MHz": 12.8}, "Sn": {"Vzz_1e21_V_per_m2": 12.9, "asymmetry": 0.45}, "Sb": {"Vzz_1e21_V_per_m2": -1.6, "asymmetry": 1.0, "isotope": "121Sb", "quadrupole_coupling_size_MHz": 21.0, "highest_NQR_line_MHz": 5.55}, "O": {"Vzz_1e21_V_per_m2": 3.69, "asymmetry": 0.02, "isotope": "17O", "quadrupole_coupling_size_MHz": 2.29, "highest_NQR_line_MHz": 0.686}}}, "structure": {"cell": {"a": 7.089, "b": 17.127, "c": 7.068}, "sites": [["Sr", "4c", 0, 0.0805, 0.25], ["Sr", "4c", 0, 0.4137, 0.25], ["Sr", "8d", 0.25, 0.25, 0], ["Sn", "4c", 0, 0.6115, 0.25], ["Sb", "4c", 0, 0.8856, 0.25], ["O", "4c", 0, 0.2548, 0.25]], "relaxed_in": "r²SCAN+rVV10", "starting_structure": "a calculated one from the Alexandria database"}, "ground_state": {"method": "r²SCAN+rVV10", "program": "dft", "energy_above_hull_meV_per_atom": 99, "magnetic_order": "antiferromagnetic", "kind_of_order_is_decided_in_this_method": false}, "notes_on_the_results": {"notes": ["At Sb, a coarser mesh of k-points changes the gradient by 9%.", "By Löwdin's projections, Sb's p orbital along the axis of Vzz holds 1.33 electrons, and the two across it 1.33 each on average. These counts move charge from anions to cations, so they compare only between sites with like neighbours, and to about 0.03 electron. In our tests an imbalance of under 0.2 electron followed the gradient poorly.", "At Sr1, Sr2, Sr3, Sn and O, a coarser mesh of k-points may change the gradient by up to a quarter, or by 0.04 × 10²¹ V/m² where it is small.", "Where the asymmetry is near 1, Vzz's sign and axis say little.", "The remaining notes are on the crystal's structure and ground state.", "The magnetic order is undecided, since the lowest states are too close to rank with confidence. DFT often gives a metal weak moments that the real one lacks, so this one's may not be real."]}, "run_times": {"this_property": ["r²SCAN+rVV10 single point with electric field gradients, 2 runs (28 atoms, spin-polarised): 82 s (60 k-points) and 1.9 min (150 k-points) on 16 vCPUs.", "r²SCAN+rVV10 single point (28 atoms, 100 k-points, spin-polarised): 2.8 min on 16 vCPUs (Intel Xeon).", "Together these used 98 vCPU-minutes."]}}